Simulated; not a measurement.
{"formula": "DyRh2Ge2", "space_group": "I4/mmm", "property": "surface energy and work function", "of": {"face": "(1 0 3)", "termination": "Rh, with Ge at 0.30 Å beneath it as cut"}, "method": {"name": "r²SCAN on a slab", "program": "our DFT code", "known_error": "In our r²SCAN tests, work functions were 0.2 eV too low on average and up to 0.7 (37 faces of 16 crystals), and five elements' mean surface energies within 21% of measurement; compounds' are untested."}, "notes": ["The surface stress is rough: in our test on one face of a metal, it went from 0.8 to 1.9 N/m with the mesh and the thickness.", "The slab is bare and stoichiometric. A learned potential (PET-OMat) chose its cut and starting positions, from which r²SCAN relaxed it. A reconstruction may have been missed, and no other thickness was tried.", "The remaining notes are on the crystal's structure and ground state.", "Dy is calculated as trivalent, with its 4f electrons held in the core, so their moment and levels are left out. Its PAW file is pslibrary's, regenerated with an added f projector that was set by agreement with VASP."], "values": {"surface_energy_J_per_m2": 1.33, "work_function_eV": 4.37, "tensile_surface_stress_averaged_over_directions_N_per_m": -0.1, "outer_atoms_move_out_from_slab_middle_A": {"Rh": -0.37}}, "structure": {"cell": {"a": 4.103, "c": 10.281}, "sites": [["Dy", "2a", 0, 0, 0], ["Rh", "4d", 0, 0.5, 0.25], ["Ge", "4e", 0, 0, 0.3783]], "relaxed_in": "r²SCAN", "starting_structure": "a calculated one from the Materials Project", "slab": {"atoms": 30, "thickness_A": 15.8, "surface_cell": {"a": 4.1, "b": 8.28, "gamma": 104.4}}}, "ground_state": {"method": "r²SCAN", "program": "our DFT code", "energy_above_hull_meV_per_atom": 0, "magnetic_order_without_4f_moments": "none"}, "notes_on_the_results": {"notes": ["The cut breaks 18.2 Dy–Rh (3.29 Å), 12.2 Dy–Ge (3.16 Å), 6.1 Rh–Ge (2.44 Å), 6.1 Rh–Rh (2.90 Å) and 3.0 Ge–Ge (2.50 Å) bonds per nm², for the two new faces together."]}, "run_times": {"this_property": ["The learned potential PET-OMat, first guess at the structure, which DFT may not use (5 atoms): 7 s on 4 vCPUs (Intel Xeon).", "The learned potential PET-OMat, screening and relaxations of candidate slabs, 3 runs (at most 112 atoms): from 33 s (1 face) to 2.2 min (13 faces) on 16 vCPUs (AMD EPYC), summing to 3.4 min.", "Our DFT code, r²SCAN relaxation in a fixed cell, 5 runs (cell with vacuum): from 18 s (15 atoms, 81 k-points, 5 steps) to 64 s (20 atoms, 81 k-points, 5 steps) on 16 vCPUs, summing to 3.2 min.", "Our DFT code, r²SCAN single point, 4 runs: from 66 s (5 atoms, 2,548 k-points) to 2.1 min (5 atoms, 2,450 k-points) on 4 vCPUs (Intel Xeon), summing to 6.4 min.", "Our DFT code, r²SCAN single point, 6 runs: from 28 s (10 atoms, 1,300 k-points) to 87 s (20 atoms, 196 k-points, cell with vacuum) on 16 vCPUs, summing to 5.0 min.", "Together these used 3.5 vCPU-hours.", "These runs were for 5 cuts of its faces together."]}}